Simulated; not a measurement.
{"formula": "Eu5Nb4O15", "space_group": "P-3m1", "property": "magnetic ground state among collinear orders", "method": {"name": "r²SCAN", "program": "dft", "known_error": "On compounds whose moments are Eu's in our tests, it told rightly whether a magnet has a net moment or is an antiferromagnet in 40 of 65, gave a net moment to 25 of the 51 antiferromagnets, and gave moments to all 6 that have no magnetic order. Its competing phases and elements may have used one too. Put on one zero, their energies agreed within 0.13 meV per atom in nine of ten, but about one magnetic run in fifty ended in another state."}, "notes": ["The moments are spins alone, and a site's is that within a sphere whose radius is about 0.4 of its atom's shortest bond.", "A label such as Eu1 counts that element's sites, in the structure's order.", "The polarisation is averaged over about 0.1 eV.", "r²SCAN can make the volume of a compound of divalent Eu 5% too small.", "r²SCAN can choose the wrong magnetic order in a metal."], "caution": "Some of these results are doubtful; see the notes after them.", "structure": {"cell": {"a": 5.639, "c": 11.418}, "sites": [["Eu", "1a", 0, 0, 0], ["Eu", "2d", "1/3", "2/3", 0.2238], ["Eu", "2d", "1/3", "2/3", 0.5614], ["Nb", "2c", 0, 0, 0.32], ["Nb", "2d", "1/3", "2/3", 0.8954], ["O", "3e", 0.5, 0, 0], ["O", "6i", 0.1641, 0.8359, 0.8037], ["O", "6i", 0.1709, 0.8291, 0.3942]], "relaxed_in": "r²SCAN", "starting_structure": "a calculated one from the Materials Project"}, "values": {"magnetic_order": "ferrimagnetic", "kind_of_order_is_decided_in_this_method": false, "net_moment_μB_per_formula_unit": 6.98, "magnetisation_T": 0.26, "site_moments_μB": {"Eu1": 6.73, "Eu2": -6.65, "Eu3": 6.66}, "spin_polarisation_at_fermi_level_percent": 49, "list_of_orders": [{"order": "the ground state's order (spins opposed in none of the Eu3–Eu3 pairs at 3.54 Å, all of the Eu2–Eu3 pairs at 3.86 Å, all of the Eu1–Eu2 pairs at 4.14 Å, none of the Eu1–Eu3 pairs at 5.97 Å and none of the Eu2–Eu2 pairs at 6.06 Å)", "energy_meV_per_magnetic_atom": -1.7}, {"order": "spins opposed in none of the Eu3–Eu3 pairs at 3.54 Å, all of the Eu2–Eu3 pairs at 3.86 Å, none of the Eu1–Eu2 pairs at 4.14 Å, all of the Eu1–Eu3 pairs at 5.97 Å and none of the Eu2–Eu2 pairs at 6.06 Å", "energy_meV_per_magnetic_atom": -1.4}, {"order": "spins opposed in none of the Eu3–Eu3 pairs at 3.54 Å, none of the Eu2–Eu3 pairs at 3.86 Å, all of the Eu1–Eu2 pairs at 4.14 Å, all of the Eu1–Eu3 pairs at 5.97 Å and none of the Eu2–Eu2 pairs at 6.06 Å", "energy_meV_per_magnetic_atom": -0.6}, {"order": "parallel spins", "energy_meV_per_magnetic_atom": 0}]}, "ground_state": {"method": "r²SCAN", "program": "dft", "energy_above_hull_meV_per_atom": 16}, "notes_on_the_results": {"notes": ["By their coarse meshes of k-points, the list's energies can be several meV off.", "The magnetic order is undecided, since the lowest states are too close to rank with confidence. One of them has a net moment of 20.7 μB per formula unit, and the values are for another. Spins are parallel out to 3.54 Å, and opposed in all of the Eu2–Eu3 pairs at 3.86 Å and in all at 4.08 Å. The pairs that O bridges at over 140° are Eu–O–Eu at 5.64 to 6.06 Å (160 to 180°), all parallel.", "This is the lowest state found from 22 collinear starts. The list's distances and energies, per Eu, are from rougher runs with fewer k-points, on the structure relaxed from parallel spins. With the full k-points, and relaxed only where that promised a gain, this state lies 1.4 meV per Eu below parallel spins. Relaxing this order promised next to no gain, so its structure is the one to which the parallel start relaxed. The list leaves out further states, from +0.3 up.", "It isn't a half-metal: the minority spin has a gap of 0.06 eV, but the Fermi level lies 0.07 eV above it. r²SCAN puts europium's filled 4f states too high, which often closes a gap, and then makes its magnetic order and spin polarisation unreliable. In that functional the crystal's electrons nearly fill whole bands, so the real one may well be a semiconductor."]}}